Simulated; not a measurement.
{"material": "A free film of antipolar orthorhombic (Pbca) HfO2 with (211) faces, 2 layers of cations thick, at its crystal's own lattice, bare", "series": ["A free film of HfO2 with faces that come from the fluorite cube's {111}, 2 layers of cations thick, at its crystal's own lattice, bare. What changes is the phase and its face.", "A free film of antipolar orthorhombic (Pbca) HfO2 with (211) faces, at its crystal's own lattice, bare. What changes is the thickness.", "A free film of a compound in the phase antipolar orthorhombic (Pbca) with (211) faces, 2 layers of cations thick, at its crystal's own lattice, bare. What changes is the compound."], "method": "Plane-wave PAW DFT in VASP 6.6.1, with static nuclei and a 600 eV cutoff, on a neutral periodic film of Hf16O32 with 14 Å of vacuum and a dipole correction. It was cut from the crystal's r²SCAN+rVV10 structure (indexed on a cell of 9.976, 5.215 and 5.042 Å at 90.0°, 90.0° and 90.0°), with a face of 7.254 × 12.335 Å at 88.9°. Energies are on a 1×1 k-mesh that is shifted off Γ. Levels are on a 2×2 one with Γ, which can miss a band's edge, and so are HSE06's energies, as differences from r²SCAN+rVV10's. One-shot HSE06 is HSE06's energy and levels on r²SCAN+rVV10's orbitals, without self-consistency. There is no vibrational energy, substrate or electrode. The learned potential PET-MAD, with an electrostatic term of ours, relaxed 412 arrangements of a face on 1 cut between the layers of cations, with the inside held, and then 14 whole films. It also relaxed 8 starts made from the forms that like films take at another thickness or strain, in a smaller cell or in a like compound. With steps from PET-MAD, r²SCAN+rVV10 relaxed 2 structures, and this is the lowest that keeps the phase. The others ended -0.67 eV from it. No larger cell was searched, and no other phase unless this film or a like one fell into it. Every atom was free, with no symmetry. The other functionals' values are single points on that structure and on its crystal's. By our own marks, a film keeps its phase if at most a twentieth of its middle layers' bonds break, as few are new, and as vectors they lie within 0.35 Å of the crystal's on average. A bond that moves by over 1.2 Å counts as broken.", "known_errors": ["r²SCAN+rVV10's bare surface energies, as means over Wulff shapes, against 17 measured on oxides, nearly all by calorimetry on powders: 28% off on average (our mark is 25%), and 7 are too large in size; the changes between them are 79% off (mark 50%), and 37 of 49 go the right way. This missed our marks. The measurements disagree too: monoclinic ZrO2 has 3.45 J/m² by its heat of solution (Radha et al., 2009), and 1.93 by that of adsorbing water (Drazin and Castro, 2015).", "r²SCAN+rVV10's shifts of the outer atoms, against 18 from diffraction on TiO2, Al2O3, MgO and ZnO: 64% off on average (our mark is 40%), and 12 are too large in size; 16 of 18 have the right sign. This missed our marks.", "The crystals' ionisation energies in HSE06, one-shot or self-consistent, against 9 from photoemission on oxides and GaN: 7% off on average (our mark is 10%), and 3 are too large in size; the changes between them are 71% off (mark 50%), and 24 of 27 go the right way. This missed our marks.", "A search with twice the effort, from another seed, found a lower form, by over 0.02 J/m², in 0 of 40 bare films that keep their phase. The largest gain was 0.00 J/m², or 0% of their mean surface energy.", "The records give the forms so found, but a film with no such start may have missed as much.", "In PBEsol, Quantum ESPRESSO's energies for each area differ from VASP's by 1.1% on average, in 82 of our bare films.", "On average over the 348 of our bare HfO2 films that had both, one-shot HSE06 differs from self-consistent HSE06 by 0.3% in the energy for each area, +0.05 eV (+0.6%) in the ionisation energy and +0.13 eV (+2.5%) in the gap.", "Another code, our DFT code, with its own PAW files, puts the polar, antipolar and tetragonal crystals' r²SCAN+rVV10 energies over the monoclinic's within 2.1 meV per cation of VASP's, and within 3.5%."], "doubts": ["Some of these results are doubtful; see the notes after them."], "thickness_at_the_crystal's_density_nm": 0.59, "r²SCAN+rVV10_phase": "Of the 62 bonds that its middle has as cut, it has broken 0, and it has made 0 new. As vectors they lie 0.24 Å from the crystal's. The coordination there is 5.7. So it keeps its phase. It is only metastable, as another film that was found lies 0.67 eV a cell (42 meV per cation) lower in r²SCAN+rVV10, at the same lattice. Of the 62 bonds that that one's middle has as cut, it has broken 15, and it has made 3 new. As vectors they lie 0.69 Å from the crystal's. The coordination there is 5.4. So it has left its phase, as it was cut.", "energies": {"about": "The film's energy over that of its crystal, for the area of its two faces, so it's their mean.", "surface_energy_J_per_m2": {"r²SCAN+rVV10": 1.621, "r²SCAN": 1.375, "PBEsol": 1.296, "LDA": 1.544, "one-shot HSE06": 1.24, "spread_as_percent_of_the_main_value": 24}, "the_compound's_usual_phase": "monoclinic (P2₁/c)", "the_film's_energy_over_that_phase's_crystal_meV_per_cation": {"r²SCAN+rVV10": 1155.6, "r²SCAN": 1003.9, "PBEsol": 946.7, "LDA": 1106.3, "one-shot HSE06": 922.3}, "its_own_crystal's_part_of_that_meV_per_cation": {"r²SCAN+rVV10": 24.0, "r²SCAN": 44.1, "PBEsol": 42.3, "LDA": 28.9, "one-shot HSE06": 56.9}}, "r²SCAN+rVV10_stress": {"about": "The film's stress beyond its crystal's, as the mean of its two faces. It's positive where a face would shrink, and x is along the cell's first axis.", "surface_stress_N_per_m": {"xx": 4.07, "yy": 3.88, "xy": 0.24}}, "levels_eV": {"the_top's_vacuum_over_the_bottom's": {"r²SCAN+rVV10": 0.0, "r²SCAN": 0.0, "PBEsol": 0.0, "LDA": 0.0}, "about_the_edges": "Against the vacuum beside each face. The film's own edges are its last filled and first empty levels, wherever in the film they lie. The crystal's edges are those of the bulk, placed by the mean potential at the middle layers' cations, so they leave out surface states and confinement.", "the_film's_own_edges": {"r²SCAN+rVV10": {"top": {"ionisation_energy": 6.93, "electron_affinity": 2.62}, "bottom": {"ionisation_energy": 6.93, "electron_affinity": 2.62}, "gap": 4.31}, "one-shot HSE06": {"top": {"ionisation_energy": 7.67, "electron_affinity": 2.15}, "bottom": {"ionisation_energy": 7.67, "electron_affinity": 2.15}, "gap": 5.52}}, "the_crystal's_edges": {"r²SCAN+rVV10": {"top": {"ionisation_energy": 7.47, "electron_affinity": 2.61}, "bottom": {"ionisation_energy": 7.47, "electron_affinity": 2.61}, "gap": 4.86}, "one-shot HSE06": {"top": {"ionisation_energy": 8.23, "electron_affinity": 2.12}, "bottom": {"ionisation_energy": 8.23, "electron_affinity": 2.12}, "gap": 6.1}}}, "r²SCAN+rVV10_structure": {"about": "Coordinations are Hoppe's effective ones, with their weighted bond lengths. An anion's charge is Bader's, with its hydrogens'. A face's anions are those down to 1.2 Å under its outer layer of cations.", "space_group_within_0.05_A": "P-1", "its_cut_leaves_two_like_faces": true, "the_crystal": {"coordination": 6.9, "bond_A": 2.132, "bader_charge_e": 2.66, "anions": ["8 O on 3 cations at 2.10 Å, -1.33 e", "8 O on 4 cations at 2.17 Å, -1.34 e"]}, "layers_of_cations_from_the_top": {"coordination": [5.7, 5.7], "bond_A": [2.106, 2.106], "bader_charge_e": [2.63, 2.63]}, "spacings_between_them_A": [2.947], "their_changes_from_the_crystal's_percent": [0.5], "each_face's_anions_and_any_foreign_ones_inside": {"top": ["3 O on 2 cations at 1.99 Å, -1.26 e", "8 O on 3 cations at 2.15 Å, -1.33 e", "4 O on 4 cations at 2.18 Å, -1.33 e"], "bottom": ["3 O on 2 cations at 1.99 Å, -1.26 e", "8 O on 3 cations at 2.15 Å, -1.33 e", "4 O on 4 cations at 2.18 Å, -1.33 e"]}, "cell_A": [[7.254, 0.0, 0.0], [0.246, 12.332, 0.0], [0.0, 0.0, 19.1]], "fractional_positions": {"O": "0.9625 0.5723 0.6330; 0.0601 0.9770 0.6278; 0.3565 0.4781 0.6254; 0.2120 0.7488 0.6194; 0.6838 0.2301 0.6193; 0.6988 0.7698 0.6148; 0.1975 0.2485 0.6141; 0.4606 0.9896 0.5943; 0.7128 0.4284 0.5923; 0.9486 0.1500 0.5458; 0.4533 0.6537 0.5410; 0.0992 0.4275 0.5292; 0.4468 0.1766 0.5285; 0.8052 0.9417 0.5262; 0.9297 0.6920 0.5243; 0.1924 0.8658 0.5124; 0.4522 0.3808 0.4876; 0.7149 0.5546 0.4758; 0.8394 0.3050 0.4738; 0.1978 0.0701 0.4715; 0.5453 0.8191 0.4708; 0.1913 0.5930 0.4590; 0.6959 0.0966 0.4542; 0.9317 0.8182 0.4077; 0.1840 0.2570 0.4057; 0.4470 0.9982 0.3859; 0.9458 0.4769 0.3852; 0.9608 0.0165 0.3807; 0.4325 0.4978 0.3806; 0.2881 0.7686 0.3746; 0.5845 0.2696 0.3722; 0.6820 0.6743 0.3670", "Hf": "0.4595 0.3403 0.5879; 0.9769 0.8361 0.5853; 0.2101 0.0890 0.5794; 0.7344 0.6015 0.5790; 0.1909 0.5828 0.5761; 0.9247 0.3199 0.5747; 0.4430 0.8168 0.5717; 0.6735 0.0900 0.5630; 0.9710 0.1567 0.4370; 0.2015 0.4299 0.4283; 0.7198 0.9268 0.4253; 0.4537 0.6638 0.4239; 0.9102 0.6451 0.4210; 0.4345 0.1576 0.4206; 0.6677 0.4106 0.4147; 0.1851 0.9064 0.4121"}}, "notes_on_the_results": {"doubts": ["No barrier towards the lower film was calculated, so this one may only rest on a shoulder on the way there."]}, "run_times": ["a crystal's r²SCAN+rVV10 relaxation in VASP, with steps from PET-MAD, 3 runs (12 to 24 atoms): 415 to 482 s each on 16 vCPUs (AMD EPYC).", "a search of the faces with the learned potential PET-MAD, 2 runs (48 atoms): 191 to 377 s each on 16 vCPUs (AMD EPYC).", "a film's r²SCAN+rVV10 relaxation in VASP, with steps from PET-MAD, 2 runs (48 atoms): 403 to 470 s each on 16 vCPUs (AMD EPYC).", "relaxations with the learned potential PET-MAD (48 atoms): 111 s on 8 vCPUs (AMD EPYC).", "a film's single points in VASP, in r²SCAN+rVV10, r²SCAN, PBEsol and the LDA, with Bader's charges by critic2 (48 atoms): 533 s on 16 vCPUs (Intel Xeon).", "a film's one-shot HSE06 single point in VASP, after one in r²SCAN+rVV10 (48 atoms): 823 s on 32 vCPUs (AMD EPYC).", "a crystal's single points in VASP, in r²SCAN+rVV10, r²SCAN, PBEsol and the LDA, with Bader's charges by critic2 (24 atoms): 330 s on 8 vCPUs (AMD EPYC).", "a crystal's one-shot HSE06 single point in VASP, after one in r²SCAN+rVV10, 2 runs (24 atoms): 238 to 517 s each on 16 vCPUs (AMD EPYC, Intel Xeon).", "a crystal's single points in VASP, in r²SCAN+rVV10, r²SCAN, PBEsol and the LDA, with Bader's charges by critic2, 2 runs (12 to 24 atoms): 176 to 325 s each on 16 vCPUs (AMD EPYC).", "a crystal's one-shot HSE06 single point in VASP, after one in r²SCAN+rVV10 (12 atoms): 135 s on 8 vCPUs (AMD EPYC).", "a crystal's r²SCAN+rVV10 relaxation in VASP, with steps from PET-MAD, 6 runs (12 atoms): 264 to 519 s each on 8 vCPUs (AMD EPYC)."]}